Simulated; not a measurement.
{"formula": "LiBr", "space_group": "Fm-3m", "property": "the optical frequencies, with the atoms that move in each", "method": {"name": "lattice dynamics at Γ, starting from the crystal as relaxed in B3LYP", "program": "our DFT code", "run_in": "B3LYP", "as_run": ["Our DFT code calculated the vibrations at Γ by perturbation theory in B3LYP, for the relaxed crystal."], "in_general": "The harmonic frequencies at the zone centre of the primitive cell are calculated in the ground state's own method and magnetic order, for a metal or an insulator. They leave out the longitudinal shift, anharmonicity and the rest of the zone, so they can't show that a crystal is stable. Against 15 or more crystals' measurements, r²SCAN's and HSE06's highest frequency was typically 2 or 3% off, more if soft. Our DFT code gives the force constants, or VASP the forces on displaced atoms, from which our own scripts take them. The scripts impose the crystal's symmetry and the acoustic sum rule, and find the modes."}, "notes": ["Our DFT code calculated the vibrations at Γ by perturbation theory in B3LYP, for the relaxed crystal."], "structure": {"cell": {"a": 5.57}, "sites": [["Li", "4a", 0, 0, 0], ["Br", "4b", 0.5, 0.5, 0.5]], "relaxed_in": "B3LYP", "starting_structure": "a measured one from the Crystallography Open Database"}, "values": {"lowest_optical_vibration_at_Γ_in_cm⁻¹": 92, "highest_vibration_at_Γ_without_the_longitudinal_shift_in_cm⁻¹": 92}, "notes_on_the_results": {"notes": ["Optical vibrations at Γ in cm⁻¹: 92 (×3). Its kinetic energy is 92% Li. In a polar crystal these are the transverse frequencies.", "Each element's frequency in cm⁻¹, if one of its atoms moved in every primitive cell, all in step, with the other atoms held, as a root mean square over sites and directions: Li 88 and Br 26. That leaves out the forces between an atom and its own copies, the nearest 3.9 Å away, so an atom that moved alone could be far faster. The root mean square of all the frequencies at Γ, with the three acoustic ones as zero, is 65 cm⁻¹."]}, "run_times": {"this_calculation": ["Our DFT code, B3LYP DFPT Γ-point phonons with their ground state (2 atoms, 6×6×6 k-mesh): 13 s on 16 vCPUs (Intel Xeon)."]}}